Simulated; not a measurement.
{"formula": "Ca2ZnBi2", "space_group": "P2_1/c", "property": "spin–orbit splittings at the band edges", "method": {"name": "r²SCAN with spin–orbit coupling", "program": "dft", "known_error": "In our tests on 11 semiconductors with no atom heavier than tellurium, r²SCAN's split-off energies were typically 5% under the measured ones (in Carrier and Wei, arXiv:cond-mat/0403409), while its gaps are usually too narrow, and its spin splittings have had only one test against measurement (Sakano et al., arXiv:1205.3005)."}, "notes": ["The bands, and so the gap, were made self-consistent with spin–orbit coupling, with no atom moved.", "The remaining notes are on the crystal's structure and ground state.", "Without spin–orbit coupling, the gap in r²SCAN+rVV10 of a compound of Pb, Bi or Po can be far wider than the real one, as it is in PbTe and Bi₂Te₃.", "With spin–orbit coupling a gap in r²SCAN+rVV10 is usually too narrow, so it needn't be nearer the real one than the gap without."], "values": {"r²SCAN_gap_without_the_coupling_eV": 0.42, "r²SCAN_gap_with_the_coupling_eV": 0.0}, "structure": {"cell": {"a": 9.283, "b": 8.057, "c": 7.826, "beta": 89.88}, "sites": [["Ca", "4e", 0.0977, 0.2423, 0.0024], ["Ca", "4e", 0.3587, 0.7179, 0.507], ["Zn", "4e", 0.3806, 0.0822, 0.6746], ["Bi", "4e", 0.1295, 0.5711, 0.2447], ["Bi", "4e", 0.3655, 0.0913, 0.2776]], "relaxed_in": "r²SCAN+rVV10", "starting_structure": "a calculated one from the Alexandria database"}, "ground_state": {"method": "r²SCAN+rVV10", "program": "dft", "energy_above_hull_meV_per_atom": 17, "magnetic_order": "none"}, "notes_on_the_results": {"notes": ["With the coupling any gap is under 0.05 eV in this functional, so there are no band edges to tell of.", "The remaining notes are on the crystal's structure and ground state.", "Another structure of this formula, one from OQMD in space group Cmc2_1, lies 9 meV per atom below the crystal.", "Spin–orbit coupling takes the ground state's density of states at the Fermi level from 0.00 to 0.13 per eV per atom."]}, "run_times": {"this_property": ["r²SCAN single point (20 atoms, 3×3×3 k-mesh): 26 s on 4 vCPUs (Intel Xeon).", "r²SCAN single point (20 atoms, 72 k-points): 10 s on 16 vCPUs (AMD EPYC).", "r²SCAN single point with band energies, 4 runs (20 atoms, 48 k-points): from 12 s (bands at 6 k-points) to 73 s (bands at 96 k-points) on 16 vCPUs (Intel Xeon), summing to 2.0 min.", "r²SCAN+SOC single point with band energies (20 atoms, 36 k-points, with a search for the band edges over many further k-points): 84 s on 16 vCPUs (Intel Xeon).", "Together these used 59 vCPU-minutes."]}}